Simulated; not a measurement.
{"formula": "Co2Mn0.5Nb0.5Ga", "space_group": "Fm-3m", "property": "random alloy", "of": {"alloy": "Co2Mn1-xNbxGa", "x": 0.5}, "method": {"name": "r²SCAN on a special quasirandom cell of 64 atoms, at 0 K and without the entropy of mixing", "program": "The DFT code, and icet 4.0 for the arrangement", "known_error": "We have no test on such alloys, and in our tests on eight alloys of two metals, the mixing energy missed the measured or fitted one by 17 meV per atom on average, and by 48 in Cu–Au."}, "notes": ["In our tests on metals, r²SCAN made strong magnets' moments 14% too large on average, and gave moments to many that have no magnetic order, which can also shift a mixing energy.", "The distances are means over each shared site's 8 nearest atoms.", "r²SCAN puts the magnetic metals Cr, Fe and Co too low in energy beside many of their compounds, so one that has been made can seem unstable, most of all where that element is among its competing phases. In our tests, the formation energies of CoSb, Co₂P, Zr₂Co, HfCo₂, FeGe, FeSi and Cr₃Si lay about 0.1 to 0.2 eV per atom above measured ones, but those of Pt's alloys with Cr or Fe (CrPt₃, FePt, FePt₃ and Fe₃Pt) lay about as far below."], "values": {"mixing_energy_meV_per_atom": -1.9, "interaction_parameter_eV_per_shared_site": -0.03, "formation_energy_eV_per_atom": -0.285, "net_spin_moment_μB_per_atom": 0.76, "mean_sizes_of_spin_moments_in_atomic_spheres_μB": {"Co": 0.91, "Mn": 3.23, "Nb": 0.19}, "density_g_per_cm3": 8.86, "volume_Å3_per_atom": 12.25, "volume_above_vegards_law_percent": 0.4, "mean_nearest_neighbour_distances_Å": {"Co–Mn": 2.51, "Co–Nb": 2.52}}, "structure": {"cell": {"a": 5.808}, "sites": [["Co", "8c", 0.25, 0.25, 0.25], [{"Mn": 0.5, "Nb": 0.5}, "4a", 0, 0, 0], ["Ga", "4b", 0.5, 0.5, 0.5]], "relaxed_in": "r²SCAN", "starting_structure": "one between the relaxed Co2MnGa and Co2NbGa, both begun in the structure of Co2MnGa, which is a calculated one from the Materials Project"}, "ground_state": {"method": "r²SCAN", "program": "dft", "energy_above_hull_meV_per_atom": 0}, "notes_on_the_results": {"notes": ["The mixing energy takes the end members on the cell's own k-points, and would be −1.9 meV per atom with them on their usual meshes. In our tests on small cells of metals, the k-points left errors of up to 4 meV per atom in the mixing energy.", "The cell's spins were started in the ferromagnetic order that was found for Co2MnGa, but any on Nb as they lie in Co2NbGa. No other start was tried, so a lower state may exist, and a real alloy's spins may be disordered. The mixing energy is taken from each end member's own lowest state, which for Co2NbGa is ferromagnetic.", "Of its spins, 3 of the 3 on Nb ended against the net moment, and none had turned over.", "The structure is the supercell's average, in Co2MnGa's symmetry, and the atoms lie up to 0.06 Å from its sites. A learned potential took the relaxation's first steps, and DFT finished it.", "The formation energy is relative to ferromagnetic fcc Co (lower in r²SCAN than its usual form), antiferromagnetic δ-Mn (lower in r²SCAN than its usual form), bcc Nb and α-Ga."]}, "run_times": {"this_property": ["r²SCAN single point, 10 runs: from 3 s (4 atoms, 6×6×6 k-mesh, spin-polarised) to 5.2 min (16 atoms, 1,728 k-points, spin-polarised) on 4 vCPUs, summing to 7.9 min.", "r²SCAN relaxation, 7 runs (spin-polarised): from 9 s (4 atoms, 9×9×9 k-mesh, 5 steps) to 44 s (16 atoms, 210 k-points, 7 steps) on 4 vCPUs, summing to 2.9 min.", "r²SCAN relaxation, 2 runs (spin-polarised, 4 steps): 6 s (4 atoms, 17×17×17 k-mesh) and 14 s (8 atoms, 3,456 k-points) on 16 vCPUs (AMD EPYC).", "r²SCAN relaxation (8 atoms, 3,456 k-points, spin-polarised, 4 steps): 4 s on one H100 GPU.", "r²SCAN single point, 3 runs (spin-polarised, light settings): from 18 s (4 atoms, 1,024 k-points) to 2.1 min (8 atoms, 512 k-points) on 4 vCPUs, summing to 3.4 min.", "r²SCAN single point with band energies (4 atoms, 6,912 k-points, bands at 145 k-points, spin-polarised): 27 s on 4 vCPUs (Intel Xeon Platinum 8375C).", "The learned potential PET-OMat, first guess at the structure, which DFT may not use (4 atoms): 8 s on 4 vCPUs (Intel Xeon).", "r²SCAN single point, 12 runs: from 5 s (4 atoms, 1,024 k-points, light settings) to 41 s (8 atoms, 864 k-points, spin-polarised) on 4 vCPUs (AMD EPYC), summing to 2.9 min.", "r²SCAN single point, 3 runs (spin-polarised): from 12 s (16 atoms, 256 k-points, light settings) to 12 min (64 atoms, 5×5×5 k-mesh) on 16 vCPUs (AMD EPYC), summing to 13 min.", "r²SCAN relaxation (4 atoms, 9×9×9 k-mesh, spin-polarised, 5 steps): 10 s on 4 vCPUs (AMD EPYC).", "r²SCAN relaxation, 6 runs (spin-polarised): from 10 s (4 atoms, 16×16×16 k-mesh, 4 steps) to 9.8 min (64 atoms, 4×4×4 k-mesh, 4 steps) on 16 vCPUs (AMD EPYC), summing to 11 min.", "r²SCAN single point with band energies, 2 runs (4 atoms, 16×16×16 k-mesh, spin-polarised): 13 s (bands at 5 k-points) and 20 s (bands at 145 k-points) on 4 vCPUs (AMD EPYC).", "The learned potential PET-OMat, relaxations of the shaken end members, with the choice of their supercell (64 atoms): 13 s on 4 vCPUs (Intel Xeon).", "icet and the learned potential PET-OMat, search for a special quasirandom structure, and its relaxation to start DFT from (64 atoms): 17 s on 4 vCPUs (Intel Xeon).", "Together these used 7.7 vCPU-hours and 4 s of an H100.", "Its runs, timed or not, include those on its pure end members."]}}